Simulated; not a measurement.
{"formula": "Pb2HoAl3O8", "space_group": "Pn-3m", "property": "vacancy", "of": {"defect": "Ho vacancy", "charge": 0}, "method": {"name": "r²SCAN supercell, relaxed in a fixed cell", "program": "our DFT code", "known_error": "In 25 pure metals the vacancy's energy was 0.3 eV from the measured one on average and up to 1.1 eV off, and five vacancies other than O's in compounds with a gap were 0.2 to 1.1 eV too low; no alloy or metallic compound was checked, and of magnetic compounds only two oxides, whose O vacancies were 0.3 and 0.9 eV too high."}, "notes": ["Only the neutral defect was calculated, though in a crystal with a gap a charged one may cost less.", "The values leave out spin–orbit coupling.", "The remaining notes are on the crystal's structure and ground state.", "Ho is calculated as trivalent, with its 4f electrons held in the core, so their moment and levels are left out. Its PAW file is pslibrary's, regenerated with an added f projector that was set by agreement with VASP.", "The gap in r²SCAN is usually too narrow, but the 4f levels that are left out, above all Pr's and Tb's, can really lie inside a wide gap, and make the real one narrower still.", "With spin–orbit coupling a gap in r²SCAN is usually too narrow, so it needn't be nearer the real one than the gap without.", "The ground state's values with spin–orbit coupling are our DFT code's without it, plus the changes that VASP finds in r²SCAN, since our DFT code can't add it with our PAW files that hold 4f electrons in the core."], "caution": "The crystal's structure or ground state is in some doubt; see the notes after the results.", "structure": {"origin_choice": 2, "cell": {"a": 9.429}, "sites": [["Pb", "8e", 0.3841, 0.3841, 0.3841], ["Ho", "4b", 0, 0, 0], ["Al", "12f", 0.5, 0.25, 0.75], ["O", "8e", 0.1375, 0.1375, 0.1375], ["O", "24k", 0.0908, 0.0908, 0.7654]], "relaxed_in": "r²SCAN", "starting_structure": "a measured one from the Crystallography Open Database"}, "values": {"formation_energy_with_its_atom_put_in_its_element_eV": null, "element_as": null, "change_of_net_moment_without_4f_moments_muB": null}, "ground_state": {"method": "r²SCAN", "program": "our DFT code", "energy_above_hull_meV_per_atom": 43, "magnetic_order_without_4f_moments": "none"}, "notes_on_the_results": {"notes": ["Its energy isn't settled. Of the 79 atoms over 5.0 Å away, it moves 7 by more than the 0.5 Å that is allowed. The largest such move is O's 1.09 Å, so the supercell may be too small for it, or the crystal unstable. The crystal itself has a lower form, into which the defect lets it relax. With the atom put back, the supercell of 112 atoms relaxes to 11 meV per atom under the crystal, or 1.25 eV in all. There O has moved furthest, by 0.90 Å, and to within 0.1 Å the space group is R3. In a supercell of 112 atoms that repeats every 13.3 Å, the calculation gave 13.70 eV for the vacancy, against hcp Ho (space group P6_3/mmc; taken without spin, though weak 5d moments would lower that metal by about 20 meV per atom in r²SCAN with 4f frozen). The vacancy is set against the supercell relaxed without it, which lies 1.25 eV under the undistorted crystal. The cell's net moment changed by 1.00 μB. A lone vacancy's energy in this crystal may be very different, so nothing here counts as a value. A learned potential (PET-OMat) finds the crystal itself ready to distort, as DFT does, so DFT started from the undistorted crystal. There was no general search for other minima, and one may be lower. Five further starting structures for DFT had a new bond between two of the vacancy's anions, or one anion moved into the empty site. One of the second kind gave the lowest form. Its lead over the other forms may include the crystal's own gain.", "The remaining notes are on the crystal's structure and ground state.", "The ground state's band edges weren't searched for again with spin–orbit coupling, so its gap with that may be too wide."]}, "run_times": {"this_property": ["The learned potential PET-OMat, relaxations of a supercell with a vacancy (111 atoms, 1 defect position): 7.1 min on 16 vCPUs (AMD EPYC).", "Our DFT code, r²SCAN relaxation in a fixed cell, 13 runs (4 k-points): from 30 s (111 atoms, spin-polarised, 6 steps) to 2.1 min (111 atoms, 25 steps) on 16 vCPUs (AMD EPYC), summing to 14 min.", "Our DFT code, r²SCAN single point, 17 runs: from 17 s (111 atoms, 4 k-points, spin-polarised) to 70 s (111 atoms, 2×2×2 k-mesh, spin-polarised) on 16 vCPUs, summing to 9.1 min.", "Our DFT code, r²SCAN single point, 2 runs (56 atoms): 14 s (2×2×2 k-mesh) and 19 s (16 k-points) on 4 vCPUs (AMD EPYC).", "Together these used 8.0 vCPU-hours.", "Its runs, timed or not, include those on the perfect crystal, but not any shared ones behind its element's energy."]}}